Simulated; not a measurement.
{"material": "amorphous Sb₅₂Sn₁₂Te₃₆", "family": "selector and phase-change alloys", "design": {"base": "Sb", "second": "Sn", "second_percent": 12, "third": "Te", "third_percent": 36, "fourth": null, "fourth_percent": 0}, "nominal_atomic_percent": {"Sb": 52.0, "Sn": 12.0, "Te": 36.0}, "method": "One cell of this glass, which learned potentials quenched from the melt and DFT then relaxed. One cell's values scatter about the glass's. The melts were cooled under a load, which was chosen to bring six trial glasses near their measured densities. So fast a quench leaves more disorder than a real glass has, and the composition may really crystallise or unmix. The cells were relaxed in r²SCAN+rVV10 at one k-point, without spin, first by VASP and then more tightly by our DFT code, which moved this cell's atoms by up to 0.17 Å. The density, the neighbours, the spectrum and HSE06's levels are our DFT code's, of the cells as it left them. The moduli, the formation energy and any dielectric constant are VASP's, of the cells as VASP had left them. A cell counts as relaxed if no force is over 0.15 eV/Å. A learned potential proposes how the ions follow a strain or a field, and directions in which it slides are pinned. That can leave one cell's modulus a fifth too high. The moduli are Voigt's averages, an upper bound. Neighbours are counted within 0.4 Å of the sum of their covalent radii but not across four-membered rings, and their means are over the atoms. The mean bond length averages each kind of bond's median. The formation energy is from the elements' crystals and molecules, whose runs had their own cutoff and k-meshes, with no correction. The electrons' responses are plain r²SCAN's. The spectrum is our DFT code's, of independent electrons on a 2×2×2 mesh, with the empty bands raised by HSE06's shift. Tauc's line is fitted where α is 100,000 to 400,000 per cm. The index is at 1550 nm, from that spectrum alone. The index leaves out the defects' absorption, below the Tauc gap or under 0.25 eV in r²SCAN. A nearly gapless cell's index can be a fifth from the others'. In plain r²SCAN this cell's gap is 0.29 eV at Γ, but 0.02 eV on the spectrum's mesh, so a gap at Γ overstates its band gap.", "check_against_measurements": {"summary": "Against measurements on chalcogenide films and glasses, this method's mean error, and its root-mean-square error in a change, were: density 3% low and 4% (32 cases, and 1 with no value); Young's modulus 14% low and 20% (32 cases); index 7% high and 11% (18 cases); dielectric constant κ 4% high and 24% (8 cases, and 2 with no value); Tauc gap 22% low and 29% (27 cases). Over amorphous materials of all sorts, they were 1% high and 2% for 50 bond lengths, and 1% high and 13% for 53 coordination numbers. Between like materials the Tauc gap did no better than predicting no change. There were too few cases to judge dielectric constant κ. No formation energy or thermal conductivity was compared. The check didn't have our DFT code's relaxation, spectra and levels, so the errors with those are untested.", "properties": {"density": {"bar": "met", "least_change_taken_as_resolved": "10%"}, "Young's modulus": {"bar": "missed, with an error in a change of 20%, against a bar of 13% and 44% for predicting no change", "least_change_taken_as_resolved": "22%"}, "refractive index": {"bar": "missed, with an error in a change of 11%, against a bar of 3.5% and 22% for predicting no change", "least_change_taken_as_resolved": "13%"}, "mean bond length": {"bar": "missed, with an error in a change of 2.7% among films, against a bar of 2% and 22% for predicting no change", "least_change_taken_as_resolved": "4%"}, "mean coordination number": {"bar": "missed, with an error in a change of 13% (15% among films), against a bar of 10% and 69% for predicting no change", "least_change_taken_as_resolved": "17%"}}, "failed": {"Tauc gap, between like materials": "an error in a change of 29%, against a bar of 9% and 24% for predicting no change"}}, "atoms_in_the_cell": {"Sb": 52, "Sn": 12, "Te": 36}, "density_g_per_cm3": 6.136, "youngs_modulus_gpa": null, "mean_coordination": 2.94, "mean_bond_length_angstrom": 2.932, "formation_energy_ev_per_atom": 0.022, "refractive_index": 5.968, "bulk_modulus_gpa": null, "shear_modulus_gpa": null, "hse06_gap_between_levels_at_gamma_ev": 0.394, "failures": ["It gave no response to a field. As VASP had left it, its gap in r²SCAN is under 0.25 eV, which is too narrow for a finite field."], "structure_from_the_learned_potential": {"cubic_cell_side_angstrom": 14.833, "positions_angstrom": {"Sb": [[6.03, 13.383, 7.923], [10.61, 13.104, 0.999], [8.972, 0.775, 4.615], [14.524, 14.748, 1.652], [3.321, 13.664, 11.92], [12.206, 14.127, 3.219], [6.337, 8.708, 4.34], [2.644, 1.302, 8.377], [11.008, 1.919, 2.876], [11.221, 10.715, 14.036], [4.766, 5.243, 4.06], [6.872, 12.21, 14.383], [5.456, 1.454, 2.914], [5.057, 9.998, 10.154], [3.804, 10.841, 12.689], [8.649, 3.606, 5.008], [14.665, 0.812, 8.934], [7.213, 11.865, 10.118], [6.142, 3.166, 10.032], [13.277, 3.321, 8.629], [7.073, 7.943, 10.882], [8.984, 2.314, 0.75], [11.065, 5.836, 7.463], [6.22, 13.767, 12.063], [0.886, 10.596, 12.481], [5.893, 13.171, 3.301], [13.396, 0.112, 6.339], [13.735, 4.584, 11.126], [7.229, 3.734, 2.511], [2.132, 5.004, 13.959], [7.954, 14.241, 1.366], [5.669, 1.509, 13.815], [10.08, 13.199, 8.133], [0.518, 2.773, 0.227], [8.722, 8.405, 1.134], [11.617, 3.774, 5.234], [2.773, 6.358, 5.804], [6.542, 5.806, 13.755], [6.008, 3.933, 6.406], [12.878, 6.901, 9.467], [10.04, 5.878, 12.586], [5.607, 1.179, 5.754], [8.515, 9.916, 13.462], [7.182, 6.34, 8.415], [3.062, 3.079, 3.118], [11.704, 3.495, 12.766], [9.146, 8.161, 7.289], [4.307, 12.085, 1.102], [6.921, 10.127, 6.818], [10.701, 1.005, 6.992], [13.187, 14.093, 12.229], [14.792, 12.141, 6.471]], "Sn": [[12.788, 10.275, 10.085], [2.588, 1.42, 5.498], [9.138, 0.198, 11.603], [1.98, 5.043, 10.531], [10.489, 9.528, 4.532], [0.627, 8.546, 4.618], [3.258, 7.893, 13.369], [1.458, 12.539, 2.48], [12.242, 6.055, 3.318], [3.684, 10.602, 6.496], [2.399, 6.493, 1.775], [14.544, 6.81, 13.624]], "Te": [[4.8, 6.033, 11.379], [0.218, 12.335, 10.322], [9.448, 5.514, 0.537], [7.569, 10.715, 2.736], [8.553, 12.338, 5.9], [3.307, 13.285, 8.925], [11.02, 12.213, 11.512], [7.902, 2.921, 12.341], [3.328, 14.553, 0.053], [0.1, 5.657, 7.953], [12.123, 11.294, 7.375], [11.189, 0.422, 14.081], [11.582, 0.997, 10.176], [1.022, 9.585, 7.4], [12.67, 7.826, 5.602], [14.206, 12.563, 14.639], [12.932, 4.277, 0.393], [0.998, 7.978, 11.124], [3.469, 9.708, 3.724], [4.686, 3.991, 0.234], [0.288, 5.203, 3.336], [7.547, 0.83, 8.851], [9.664, 9.172, 9.897], [11.991, 7.971, 12.773], [0.301, 1.696, 12.484], [9.276, 4.508, 9.273], [0.928, 8.776, 0.62], [2.746, 13.449, 4.922], [8.839, 7.009, 4.23], [14.045, 11.209, 3.895], [4.501, 7.865, 7.468], [11.504, 9.0, 1.759], [14.427, 2.196, 4.812], [3.95, 2.027, 11.468], [5.545, 7.858, 0.559], [3.265, 4.254, 7.765]]}}, "structure_relaxed_by_dft": {"cubic_cell_side_angstrom": 14.951, "positions_angstrom": {"Sb": [[6.059, 13.483, 8.031], [10.907, 13.409, 1.101], [9.303, 0.65, 4.634], [14.849, 14.806, 1.38], [3.283, 13.829, 12.182], [12.663, 14.514, 3.202], [6.566, 8.766, 4.564], [2.747, 1.149, 8.422], [11.139, 1.986, 2.791], [11.271, 11.051, 14.243], [4.799, 5.073, 4.024], [6.939, 12.602, 14.606], [5.611, 1.386, 2.874], [5.071, 9.993, 10.152], [3.773, 10.893, 12.637], [8.746, 3.475, 5.002], [0.018, 0.902, 9.224], [7.136, 11.967, 10.261], [5.719, 3.564, 10.196], [13.462, 3.345, 8.814], [7.171, 8.047, 11.021], [8.763, 1.958, 0.551], [11.287, 5.772, 7.621], [6.213, 13.967, 12.158], [0.891, 10.558, 12.306], [5.196, 12.568, 3.635], [13.703, 14.936, 6.732], [13.885, 4.647, 11.335], [7.391, 3.637, 2.435], [2.259, 5.056, 14.188], [8.226, 14.333, 1.744], [5.97, 1.771, 13.944], [10.093, 13.521, 8.264], [0.435, 2.997, 0.438], [8.548, 8.775, 1.172], [11.628, 3.834, 5.069], [2.661, 6.213, 5.565], [6.561, 6.148, 13.793], [5.98, 3.826, 6.42], [13.03, 6.962, 9.65], [10.218, 6.132, 12.481], [5.745, 1.073, 5.702], [8.498, 10.363, 13.684], [7.311, 6.303, 8.638], [3.178, 2.932, 2.994], [11.71, 3.692, 12.916], [9.322, 8.069, 7.468], [4.219, 12.128, 0.902], [7.248, 10.174, 7.015], [11.002, 1.048, 7.026], [13.262, 14.338, 12.294], [14.801, 11.969, 6.777]], "Sn": [[12.696, 10.472, 10.213], [2.711, 1.417, 5.477], [9.07, 0.424, 11.552], [2.031, 4.637, 10.396], [10.616, 9.512, 4.499], [0.537, 8.65, 4.507], [3.214, 7.969, 13.55], [1.426, 12.561, 2.512], [12.317, 6.136, 3.28], [3.811, 10.432, 6.871], [2.322, 6.501, 1.896], [14.628, 6.813, 13.694]], "Te": [[4.582, 6.067, 11.087], [0.185, 12.21, 10.117], [9.127, 5.844, 0.179], [7.758, 10.956, 2.983], [8.62, 12.486, 6.018], [3.381, 13.398, 9.191], [11.022, 12.5, 11.66], [7.745, 3.228, 12.192], [3.456, 14.718, 0.158], [0.113, 5.738, 8.079], [12.093, 11.331, 7.427], [11.461, 0.537, 14.21], [11.645, 1.185, 10.298], [1.059, 9.381, 7.335], [12.85, 7.843, 5.577], [14.409, 12.656, 14.545], [12.897, 4.487, 0.412], [1.008, 7.953, 11.205], [3.738, 10.109, 3.911], [4.917, 4.16, 0.274], [0.201, 5.131, 3.345], [7.786, 0.691, 8.809], [9.715, 9.157, 10.13], [12.191, 8.184, 12.895], [0.236, 1.873, 12.806], [9.428, 4.467, 9.321], [0.998, 8.771, 0.572], [2.648, 13.569, 4.936], [8.963, 6.969, 4.449], [14.174, 11.285, 3.996], [4.726, 7.666, 7.024], [11.429, 9.02, 1.705], [14.698, 1.821, 4.928], [3.725, 2.134, 11.651], [5.442, 8.051, 0.646], [3.123, 4.103, 7.532]]}}, "structure_as_vasp_had_left_it": {"cubic_cell_side_angstrom": 14.949, "positions_angstrom": {"Sb": [[6.043, 13.477, 8.008], [10.901, 13.379, 1.14], [9.304, 0.661, 4.616], [14.84, 14.817, 1.369], [3.266, 13.85, 12.175], [12.667, 14.52, 3.217], [6.545, 8.768, 4.551], [2.745, 1.149, 8.436], [11.159, 1.996, 2.771], [11.267, 11.011, 14.239], [4.819, 5.118, 4.005], [6.978, 12.608, 14.608], [5.588, 1.392, 2.861], [5.052, 9.988, 10.15], [3.765, 10.9, 12.644], [8.798, 3.518, 4.923], [0.017, 0.877, 9.249], [7.134, 11.956, 10.24], [5.693, 3.559, 10.175], [13.449, 3.316, 8.861], [7.145, 8.032, 11.023], [8.738, 1.943, 0.512], [11.297, 5.761, 7.622], [6.212, 13.954, 12.154], [0.871, 10.566, 12.327], [5.208, 12.584, 3.638], [13.702, 0.009, 6.73], [13.91, 4.608, 11.394], [7.373, 3.644, 2.387], [2.251, 5.07, 14.207], [8.225, 14.353, 1.792], [5.941, 1.753, 13.926], [10.096, 13.501, 8.26], [0.429, 3.032, 0.498], [8.545, 8.744, 1.165], [11.735, 3.769, 5.089], [2.68, 6.193, 5.61], [6.559, 6.137, 13.769], [6.135, 3.856, 6.355], [13.026, 6.943, 9.67], [10.213, 6.124, 12.456], [5.76, 1.09, 5.696], [8.486, 10.328, 13.663], [7.288, 6.261, 8.642], [3.167, 2.972, 2.998], [11.696, 3.674, 12.946], [9.302, 8.028, 7.448], [4.273, 12.115, 0.885], [7.243, 10.168, 7.009], [10.99, 1.054, 7.043], [13.245, 14.302, 12.292], [14.801, 11.987, 6.757]], "Sn": [[12.679, 10.411, 10.175], [2.749, 1.467, 5.502], [9.025, 0.42, 11.534], [2.0, 4.701, 10.335], [10.605, 9.514, 4.491], [0.55, 8.634, 4.515], [3.203, 7.976, 13.536], [1.438, 12.564, 2.48], [12.299, 6.127, 3.312], [3.815, 10.453, 6.884], [2.355, 6.533, 1.902], [14.614, 6.822, 13.719]], "Te": [[4.58, 6.076, 11.115], [0.158, 12.199, 10.119], [9.128, 5.823, 0.17], [7.757, 10.945, 2.97], [8.604, 12.497, 6.008], [3.361, 13.382, 9.192], [11.028, 12.458, 11.64], [7.732, 3.215, 12.177], [3.456, 14.704, 0.156], [0.097, 5.73, 8.071], [12.084, 11.332, 7.393], [11.413, 0.493, 14.204], [11.636, 1.169, 10.297], [1.059, 9.399, 7.349], [12.846, 7.859, 5.596], [14.395, 12.637, 14.549], [12.866, 4.512, 0.444], [0.995, 7.945, 11.221], [3.745, 10.122, 3.914], [4.912, 4.16, 0.276], [0.212, 5.178, 3.345], [7.776, 0.691, 8.793], [9.723, 9.117, 10.099], [12.185, 8.207, 12.881], [0.212, 1.887, 12.853], [9.438, 4.46, 9.343], [1.0, 8.796, 0.582], [2.645, 13.615, 4.91], [8.968, 6.945, 4.408], [14.185, 11.278, 3.98], [4.733, 7.681, 7.046], [11.438, 8.986, 1.704], [14.677, 1.893, 4.952], [3.677, 2.147, 11.651], [5.441, 8.053, 0.63], [3.209, 4.103, 7.583]]}}, "notes_on_the_results": {"why_null": "Values of youngs_modulus_gpa, bulk_modulus_gpa and shear_modulus_gpa that aren't known to be sound are left out."}, "run_times": ["melt and quench on a learned NEP in LAMMPS, and an anneal on PET-MAD-S 1.6, 6 runs (100 atoms): 764 to 1,470 s each on 4 vCPUs (AMD EPYC, Intel Xeon).", "r²SCAN+rVV10 relaxation in our DFT code, 5 runs (100 atoms): 88 to 154 s each on 8 vCPUs (AMD EPYC).", "r²SCAN optical spectrum and HSE06 levels in our DFT code, 5 runs (100 atoms): 121 to 172 s each on 16 vCPUs (AMD EPYC)."]}